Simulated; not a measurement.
{"formula": "TiNiRhIn", "space_group": "I-4m2", "property": "Bader charges", "method": {"name": "r²SCAN, with Bader's analysis of the density", "program": "our DFT code", "known_error": "In our tests on over 100 crystals, our DFT code's and VASP's mean charges of an element differed by 0.01 e in the median, and by about 0.3 e at most, in perchlorates, where our DFT code's match a calculation with all the electrons."}, "notes": ["A Bader charge is not an oxidation state: in a salt it's usually smaller, and in an alloy it also counts how the atoms share the space.", "Our own script averages the atoms' charges, and gives any maximum of the density on a bond between two like atoms of a non-metal or metalloid to those atoms.", "Electrons between the atoms, as in an electride, count as an atom's unless the density has a maximum there."], "values": {"mean_charges_e": {"Ti": 1.42, "Ni": -0.51, "Rh": -1.15, "In": 0.24}, "mean_basin_volumes_Å3": {"Ti": 10.0, "Ni": 14.2, "Rh": 19.1, "In": 15.9}}, "structure": {"cell": {"a": 4.066, "c": 7.156}, "sites": [["Ti", "2a", 0, 0, 0], ["Ni", "2c", 0, 0.5, 0.25], ["Rh", "2d", 0, 0.5, 0.75], ["In", "2b", 0, 0, 0.5]], "relaxed_in": "r²SCAN", "starting_structure": "a calculated one from the Alexandria database"}, "ground_state": {"method": "r²SCAN", "program": "our DFT code", "energy_above_hull_meV_per_atom": 70, "magnetic_order": "none"}, "run_times": {"this_property": ["Our DFT code, r²SCAN single point with Bader charges (4 atoms, 3,456 k-points): 35 s on 4 vCPUs (AMD EPYC)."]}}